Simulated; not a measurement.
{"formula": "Y6Sc2Zn", "space_group": "P4_2/mnm", "property": "Bader charges", "method": {"name": "r²SCAN, with Bader's analysis of the density", "program": "our DFT code", "known_error": "In our tests on over 100 crystals, our DFT code's and VASP's mean charges of an element differed by 0.01 e in the median, and by about 0.3 e at most, in perchlorates, where our DFT code's match a calculation with all the electrons."}, "notes": ["Sites are numbered by element in the order of the structure's list, and are given only where an element's atoms differ by 0.05 e or more.", "A Bader charge is not an oxidation state: in a salt it's usually smaller, and in an alloy it also counts how the atoms share the space.", "Our own script averages the atoms' charges, and gives any maximum of the density on a bond between two like atoms of a non-metal or metalloid to those atoms.", "Electrons between the atoms, as in an electride, count as an atom's unless the density has a maximum there.", "The remaining notes are on the crystal's structure and ground state.", "r²SCAN can give a metal moments that are too large, or that the real one lacks, and can choose the wrong order."], "values": {"mean_charges_e": {"Y": 0.72, "Sc": -1.09, "Zn": -2.11}, "charges_of_unlike_sites_e": {"Y1": 0.77, "Y2": 0.69}, "mean_basin_volumes_Å3": {"Y": 25.7, "Sc": 37.0, "Zn": 35.1}}, "structure": {"cell": {"a": 9.98, "c": 5.291}, "sites": [["Y", "4f", 0.3799, 0.3799, 0], ["Y", "8i", 0.0396, 0.3097, 0], ["Sc", "4g", 0.2852, 0.7148, 0], ["Zn", "2a", 0, 0, 0]], "relaxed_in": "r²SCAN", "starting_structure": "a calculated one from the Alexandria database"}, "ground_state": {"method": "r²SCAN", "program": "our DFT code", "energy_above_hull_meV_per_atom": 100, "magnetic_order": "antiferromagnetic"}, "run_times": {"this_property": ["Our DFT code, r²SCAN single point with Bader charges (18 atoms, 180 k-points, spin-polarised): 2.1 min on 16 vCPUs (Intel Xeon)."]}}